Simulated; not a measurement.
{"formula": "CrMn6GaN2", "space_group": "P4/mmm", "property": "magnetic ground state among collinear orders", "method": {"name": "r²SCAN", "program": "dft", "known_error": "On metals of V to Ni other than oxides and halides in our tests, it told rightly whether a magnet has a net moment or is an antiferromagnet in 82 of 96, made strong magnets' net moments 14% too large on average, and gave moments to 13 of 22 that have no magnetic order. Its competing phases and elements may have used any of our builds. Put on one zero, their energies agreed within 0.13 meV per atom in nine of ten, but about one magnetic run in fifty ended in another state."}, "notes": ["The moments are spins alone, and a site's is that within a sphere whose radius is about 0.4 of its atom's shortest bond.", "A label such as Mn1 counts that element's sites, in the structure's order.", "Moments that are too large can reverse the polarisation's sign, as they do in iron.", "In our tests r²SCAN made most magnetic metals' net moments too large, a few by over half. A weak moment can be several times too large, and even a large one may not be real.", "r²SCAN's large moments on Mn made several metals' volumes over 5% too large in our tests."], "caution": "Some of these results are doubtful; see the notes after them.", "structure": {"cell": {"a": 4.011, "c": 7.814}, "sites": [["Cr", "1a", 0, 0, 0], ["Mn", "1c", 0.5, 0.5, 0], ["Mn", "1d", 0.5, 0.5, 0.5], ["Mn", "4i", 0, 0.5, 0.252], ["Ga", "1b", 0, 0, 0.5], ["N", "2h", 0.5, 0.5, 0.2523]], "relaxed_in": "r²SCAN", "starting_structure": "a calculated one, made by putting other elements into a structure from the Materials Project or the Crystallography Open Database and relaxing it with the learned potential PET-OMat"}, "values": {"magnetic_order": "ferrimagnetic", "kind_of_order_is_decided_in_this_method": true, "net_moment_μB_per_formula_unit": 10.25, "magnetisation_T": 0.95, "site_moments_μB": {"Cr": -3.75, "Mn1": 3.12, "Mn2": -2.75, "Mn3": 3.17, "Ga": -0.1, "N": -0.05}, "spin_polarisation_at_fermi_level_percent": -1, "list_of_orders": [{"order": "the ground state's order (spins opposed in all of the Mn2–Mn3 pairs at 2.79 Å, all of the Cr–Mn3 pairs at 2.81 Å, none of the Mn1–Mn3 pairs at 2.81 Å, all of the Mn1–Mn2 pairs at 3.91 Å and none of the bridged Mn3–Mn3 pairs at 4.01 Å)", "energy_meV_per_magnetic_atom": -340}, {"order": "spins opposed in half of the Mn2–Mn3 pairs at 2.79 Å, all of the Cr–Mn3 pairs at 2.81 Å, none of the Mn1–Mn3 pairs at 2.81 Å, half of the Mn1–Mn2 pairs at 3.91 Å and none of the bridged Mn3–Mn3 pairs at 4.01 Å", "energy_meV_per_magnetic_atom": -322}, {"order": "Cr opposed to Mn (spins opposed in none of the Mn2–Mn3 pairs at 2.79 Å, all of the Cr–Mn3 pairs at 2.81 Å, none of the Mn1–Mn3 pairs at 2.81 Å, none of the Mn1–Mn2 pairs at 3.91 Å and none of the bridged Mn3–Mn3 pairs at 4.01 Å)", "energy_meV_per_magnetic_atom": -296}, {"order": "spins opposed in half of the Mn2–Mn3 pairs at 2.79 Å, half of the Cr–Mn3 pairs at 2.81 Å, half of the Mn1–Mn3 pairs at 2.81 Å, all of the Mn1–Mn2 pairs at 3.91 Å and all of the bridged Mn3–Mn3 pairs at 4.01 Å", "energy_meV_per_magnetic_atom": -164}, {"order": "parallel spins", "energy_meV_per_magnetic_atom": 0}]}, "ground_state": {"method": "r²SCAN", "program": "dft", "energy_above_hull_meV_per_atom": 7}, "notes_on_the_results": {"notes": ["By their coarse meshes of k-points, the list's energies can be several meV off.", "The polarisation is averaged over about 0.1 eV, and is negative since it favours the minority spin.", "Spins are opposed in all of the Mn2–Mn3 pairs at 2.79 Å and in all of the Cr–Mn3 pairs at 2.81 Å. The pairs that N bridges at over 140° are Mn–N–Mn at 3.91 Å (180°), all opposed; and Mn–N–Mn at 4.01 Å (180°), all parallel.", "This is the lowest state found from 56 collinear starts. The list's distances and energies, per Cr or Mn atom, are from rougher runs with fewer k-points, on one structure close to the final one. With the two compared states relaxed and with the full k-points, this state lies 31 meV per Cr or Mn atom below the state that parallel spins led to. Some spins of a parallel start turned over by themselves, so there is no relaxed parallel state to compare with. The list leaves out further states, from −259 up."]}}